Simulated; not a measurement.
{"formula": "Sr3Ni6As4P2", "space_group": "Immm", "property": "optical response and colour of a metal", "method": {"name": "r²SCAN", "program": "dft", "known_error": "In our tests on 21 metals, its reflectance near 633 nm missed the measured one by 4 percentage points in the median, but by 19 to 28 in copper, TiN and AuAl₂, and in an earlier test by 38 in VN."}, "notes": ["The spectrum is that of independent particles, without local fields or spin–orbit coupling. The free electrons' damping isn't calculated, but taken as 0.1 eV. The transitions between bands are smeared by 0.1 eV, and their lifetimes, which would smooth peaks and dips, are left out.", "A reflectance is a flat surface's at normal incidence, and the colour is that of its mirror reflection in daylight. They and ε are means over polarisations. The film is free-standing and has that mean ε, and the sunlight is AM1.5G. The sphere is far smaller than the wavelength, and a value for a range is a mean over photon energy.", "The lowest plasmon is taken as the first energy at which ε₁ rises through zero with an ε₂ under 2, or under 5 if that zero is sharp. The strongest peak of energy loss can lie far higher. Over 8 eV ε₁ often grazes zero, so the plasmon can be many eV wide, and another zero could have counted. Its energy hasn't been tested against measurement."], "values": {"unscreened_plasma_energy_of_free_electrons_eV": 3.36, "least_unscreened_plasma_energy_over_polarisations_eV": 2.24, "polarisation_of_plasmon_and_onset": "along a", "lowest_plasmon_eV": 15.93, "interband_onset_eV": null, "reflectance_percent": {"450 nm": 35, "550 nm": 45, "633 nm": 51, "650 nm": 52}, "permittivity_at_633_nm": {"ε1": -3.1, "ε2": 11}, "interband_ε2": {"0.5 eV": 64, "0.75 eV": 40, "1 eV": 25, "1.25 eV": 17, "1.5 eV": 14, "2 eV": 10, "3 eV": 6.1, "5 eV": 6.8}, "plasmonic_quality_−ε1/ε2_at_633_nm": 0.28, "colour_CIELAB": {"L*": 73, "a*": 0, "b*": 12, "C*": 12}, "sunlight_absorbed_by_an_opaque_piece_percent": 45, "daylight_through_a_10_nm_film_percent": 42, "width_of_hyperbolic_range_eV": 0.0, "absorption_of_a_small_sphere_in_water_um2_per_um3": {"400 to 700 nm": 27, "700 to 1350 nm": 8.1}, "mean_interband_ε2_from_800_to_2500_nm": 29}, "structure": {"cell": {"a": 4.011, "b": 10.703, "c": 12.126}, "sites": [["Sr", "2a", 0, 0, 0], ["Sr", "4i", 0, 0, 0.3181], ["Ni", "4h", 0, 0.2162, 0.5], ["Ni", "8l", 0, 0.2668, 0.1452], ["As", "8l", 0, 0.3405, 0.3336], ["P", "4g", 0, 0.3864, 0]], "relaxed_in": "r²SCAN", "starting_structure": "a calculated one, made by putting other elements into a structure from the Materials Project or the Crystallography Open Database and relaxing it with the learned potential PET-OMat"}, "ground_state": {"method": "r²SCAN", "program": "dft", "energy_above_hull_meV_per_atom": 37, "magnetic_order": "none"}, "notes_on_the_results": {"notes": ["The free electrons' plasma energy is 3.36 eV (4.4 along a, 3.1 along b and 2.2 along c). The plasmon is given for light polarised along a, where the crystal conducts best. That polarisation's ε₁ first rises through zero at 2.73 eV, but with an ε₂ of 8.1 that is too damped to count as a plasmon. The lowest zero that is sharp, or has little loss, is the plasmon at 15.93 eV.", "Up to 8 eV, the mean ε₂ of the transitions between bands has a local peak of 8.3 at 4.0 eV. For light polarised along a, the ε₂ of the transitions between bands is already over 1 at 0.3 eV, the lowest energy that is looked at, so no onset is given. A clear window, in which it stays under 1 just above the plasmon, is looked for only where the plasmon lies under 5 eV.", "At 633 nm, depending on the polarisation, it reflects 53% along a, 51% along b and 50% along c, a contrast of 3 points.", "Between 0.5 and 5 eV, a small sphere of it in water absorbs with its most prominent peak at 2.64 eV, where its cross-section for each volume is 33 μm² per μm³ and ε is −0.43 + 4.0i for the polarisation that absorbs most. By 5 eV that cross-section has risen further, to 51. The sphere's plasmon needs ε₁ near −3.5 and a small ε₂.", "From 7.13 eV to 7.93 eV, ε₁ is negative for one polarisation and positive for another, and that is the widest of several such stretches. But to count as hyperbolic it has to be larger in size than ε₂ in both, and no such range is 0.05 eV wide. Within that stretch it comes nearest at 7.62 eV, where ε is 0.68 + 7.1i along a, −0.82 + 6.1i along b and 0.83 + 6.2i along c."]}, "run_times": {"this_property": ["r²SCAN single point with independent-particle optics (15 atoms, 288 k-points, 144-point k-mesh for the optics, 228 bands, k·p interpolation between the k-points): 75 s on 16 vCPUs (AMD EPYC)."]}}